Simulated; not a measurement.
{"material": "amorphous Ta₃₄La₃₀Ti₂₇Si₉ oxide", "family": "optical oxide films and glasses", "design": {"base": "Ta", "second": "Ti", "second_percent": 27, "third": "Si", "third_percent": 9, "fourth": "La", "fourth_percent": 30}, "nominal_atomic_percent": {"La": 9.93, "O": 66.89, "Si": 2.98, "Ta": 11.26, "Ti": 8.94}, "method": "The learned potential PET-MAD-S 1.6 cooled 6 melts of about 101 atoms (starting temperature 3700 to 4400 K) at 81 to 96 K/ps, with its pressure corrected to DFT's, to 45% of their starting temperature, and then to 300 K in a few ps. r²SCAN+rVV10 then relaxed each glass's atoms and volume at 0 K. Springs kept the hot anions from pairing. So fast a quench leaves more disorder than a real glass has, and the composition may really crystallise or unmix. VASP then calculated the cells in r²SCAN+rVV10 at one k-point, without spin. A cell counts as relaxed if no force is over 0.15 eV/Å. A learned potential proposes how the ions follow a strain or a field, and directions in which it slides are pinned. That can leave one cell's modulus a fifth too high. The moduli are Voigt's averages, an upper bound. Neighbours are counted within 1.32 times the cation's usual distance to its three nearest anions, and their means are over the cations. The mean bond length averages each kind of bond's median. The formation energy is from the elements' crystals and molecules, whose runs had their own cutoff and k-meshes, with no correction. The electrons' responses are plain r²SCAN's. The spectrum is of independent electrons on a finer mesh, with the empty bands raised by HSE06's shift. Tauc's line is fitted where α is 30,000 to 200,000 per cm, and no gap is given where it ends well below the cells' lowest transitions. The index is at 633 nm, from ε∞ in a finite field, with that spectrum's dispersion.", "check_against_measurements": {"summary": "Against measurements on dense films and bulk glasses of oxides and oxynitrides, this method's mean error, and its root-mean-square error in a change, were: density 1% low and 5% (45 cases); Young's modulus 18% low and 21% (29 cases); index 1% high and 3% (34 cases); dielectric constant κ 3% low and 37% (76 cases); Tauc gap 13% low and 23% (31 cases, and 1 with no value). Over amorphous materials of all sorts, they were 1% high and 2% for 50 bond lengths, and 1% high and 13% for 53 coordination numbers. No formation energy or thermal conductivity was compared.", "properties": {"density": {"bar": "met", "least_change_taken_as_resolved": "12%"}, "Young's modulus": {"bar": "missed, with an error in a change of 21% (23% among films), against a bar of 11% and 64% for predicting no change", "least_change_taken_as_resolved": "26%"}, "refractive index": {"bar": "missed, with an error in a change of 4.1% among films, against a bar of 3.5% and 19% for predicting no change", "least_change_taken_as_resolved": "7%"}, "dielectric constant κ": {"bar": "missed, with an error in a change of 37% (45% among films), against a bar of 15% and 90% for predicting no change", "least_change_taken_as_resolved": "57%"}, "Tauc gap": {"bar": "missed, with an error in a change of 23%, against a bar of 9% and 39% for predicting no change", "least_change_taken_as_resolved": "26%"}, "mean bond length": {"bar": "missed, with an error in a change of 2.7% among films, against a bar of 2% and 22% for predicting no change", "least_change_taken_as_resolved": "4%"}, "mean coordination number": {"bar": "missed, with an error in a change of 13% (15% among films), against a bar of 10% and 69% for predicting no change", "least_change_taken_as_resolved": "17%"}}}, "known_limit": "In the comparison with measurements, five of nine films with much La or Zr had a calculated κ of 1.6 to 1.8 times the measured one, though two of LaLuO₃ had a third too little. So a rise in κ that comes from adding either may not be real.", "density_g_per_cm3": {"mean": 6.052, "standard_error": 0.103, "cells": 6}, "youngs_modulus_gpa": {"mean": 91.373, "standard_error": 4.522, "cells": 6}, "refractive_index": {"mean": 2.084, "standard_error": 0.025, "cells": 4}, "static_dielectric_constant": {"mean": 20.401, "standard_error": 1.501, "cells": 4}, "tauc_gap_ev": {"mean": 4.488, "standard_error": 0.09, "cells": 4}, "mean_coordination": {"mean": 6.08, "standard_error": 0.083, "cells": 6}, "mean_bond_length_angstrom": {"mean": 2.149, "standard_error": 0.011, "cells": 6}, "formation_energy_ev_per_atom": {"mean": -3.357, "standard_error": 0.01, "cells": 6}, "reuss_lower_bound_on_youngs_modulus_gpa": 83.818, "neighbours": {"La": {"O": {"number": 7.85, "median_distance_angstrom": 2.516}}, "O": {"La": {"number": 1.166, "median_distance_angstrom": 2.516}, "Si": {"number": 0.178, "median_distance_angstrom": 1.632}, "Ta": {"number": 0.96, "median_distance_angstrom": 1.97}, "Ti": {"number": 0.705, "median_distance_angstrom": 1.915}}, "Si": {"O": {"number": 4.0, "median_distance_angstrom": 1.632}}, "Ta": {"O": {"number": 5.706, "median_distance_angstrom": 1.97}}, "Ti": {"O": {"number": 5.278, "median_distance_angstrom": 1.915}}}, "spectrum": {"note": "Near and below the gap it includes the defect states that so fast a quench leaves.", "photon_energy_ev": [3.5, 4.0, 4.5, 5.0, 5.5, 6.0, 6.5, 7.0, 7.5], "epsilon_2": [0.0, 0.0, 0.005, 0.517, 1.731, 2.988, 3.965, 4.661, 4.952]}, "notes_on_the_results": {"remarks": ["Cell 1's response to a field is kept, but is doubtful. ", "HSE06's highest filled and lowest empty levels at Γ, which may be a defect's, lie 4.74, 4.56, 4.61, 4.59 eV apart in the cells. It puts the six levels on each side of the gap 1.20 eV further apart, on average, than r²SCAN does.", "Tauc's line is fitted to the cells' mean r²SCAN spectrum of independent electrons, raised by that much, where α is 30,000 to 200,000 cm⁻¹. α first reaches 10,000 cm⁻¹ at 4.70 eV and 100,000 cm⁻¹ at 5.25 eV.", "The cells' own indices are 2.012, 2.086, 2.127, 2.110, and those cells' mean density is 6.051 g/cm³."]}, "run_times": ["melt and quench on the learned potential PET-MAD-S 1.6 (with VASP's single points, to correct its pressure), 6 runs (97 to 103 atoms): 4,787 to 5,941 s each on 4 vCPUs (Intel Xeon).", "r²SCAN+rVV10 relaxation in VASP, 6 runs (97 to 103 atoms): 478 to 2,259 s each on 16 vCPUs (AMD EPYC, Intel Xeon).", "r²SCAN response to a field in VASP, 4 runs (97 to 103 atoms): 1,527 to 3,939 s each on 16 vCPUs (AMD EPYC, Intel Xeon).", "a step, with no result: 5,561 s on 16 vCPUs (AMD EPYC).", "r²SCAN+rVV10 force constants in VASP, 4 runs (97 to 103 atoms): 894 to 1,994 s each on 16 vCPUs (AMD EPYC, Intel Xeon).", "r²SCAN+rVV10 elastic constants in VASP, 6 runs (97 to 103 atoms): 1,249 to 3,313 s each on 16 vCPUs (AMD EPYC, Intel Xeon).", "HSE06 levels in VASP, 4 runs (97 to 103 atoms): 391 to 856 s each on 16 vCPUs (AMD EPYC, Intel Xeon).", "r²SCAN optical spectrum in VASP, 4 runs (97 to 103 atoms): 779 to 1,464 s each on 16 vCPUs (AMD EPYC)."]}